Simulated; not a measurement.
{"formula": "SrLa3Ni", "space_group": "Pm-3m", "property": "electric field gradients and quadrupole couplings", "method": {"name": "r²SCAN", "program": "dft", "known_error": "In our tests on 74 crystals, none a known magnet or with a U, 83 quadrupole couplings lay typically 10% from the measured ones, but small ones can be far off, and in four salts with nearly degenerate d orbitals Fe's Mössbauer splittings were mostly 1.6 to 3 times too large."}, "notes": ["The gradients are for atoms at rest. Vzz is the tensor's principal value of largest size. A coupling is the size of eQVzz/h, for the isotope's tabulated quadrupole moment Q (Stone, IAEA, INDC(NDS)-0833, 2021).", "The gradients are those of the magnetic state, whose order, uneven filling of the orbitals or slight distortion can give a site a gradient or an asymmetry that the structure's symmetry forbids. Where it makes a site's atoms differ, the largest is given. An NQR line leaves out the hyperfine field of that order, which would split it.", "The remaining notes are on the crystal's structure and ground state.", "r²SCAN can give a metal moments that are too large, or that the real one lacks, and can choose the wrong order."], "structure": {"cell": {"a": 5.719}, "sites": [["Sr", "1a", 0, 0, 0], ["La", "3c", 0, 0.5, 0.5], ["Ni", "1b", 0.5, 0.5, 0.5]], "relaxed_in": "r²SCAN", "starting_structure": "a calculated one from the Alexandria database"}, "values": {"sites": {"Sr": {"Vzz_1e21_V_per_m2": 0.0}, "La": {"Vzz_1e21_V_per_m2": -8.96, "asymmetry": 0.0, "Vzz_axis": "along ⟨100⟩ (towards a neighbouring Ni)", "isotope": "139La", "quadrupole_coupling_size_MHz": 44.6, "highest_NQR_line_MHz": 9.57}, "Ni": {"Vzz_1e21_V_per_m2": 0.0}}}, "ground_state": {"method": "r²SCAN", "program": "dft", "energy_above_hull_meV_per_atom": 139, "magnetic_order": "ferromagnetic", "kind_of_order_is_decided_in_this_method": false}, "notes_on_the_results": {"notes": ["Among the atoms of La, Vzz lies along 3 different directions."]}, "run_times": {"this_property": ["r²SCAN single point with electric field gradients, 2 runs (5 atoms, spin-polarised): 9.7 min (11×11×11 k-mesh) and 14 min (2,000 k-points) on 4 vCPUs (Intel Xeon)."]}}